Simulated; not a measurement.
{"formula": "ThNi2Zn", "space_group": "R-3m", "property": "electric field gradients and quadrupole couplings", "method": {"name": "r²SCAN", "program": "our DFT code", "known_error": "In our tests on 74 crystals, 83 quadrupole couplings of various elements lay typically 10% from the measured ones, and within 25% four times in five, though small ones can be far off."}, "notes": ["The gradients are for atoms at rest. Vzz is the tensor's principal value of largest size. A coupling is the size of eQVzz/h, for the isotope's tabulated quadrupole moment Q (Stone, IAEA, INDC(NDS)-0833, 2021).", "Spin–orbit coupling is left out, which can move the gradients at and beside Th. In our tests it moved some heavy elements' by next to nothing, and Bi's in Bi₂Se₃ by over half.", "The gradient at Ni is less sure than the known error says. In our repeats of gradients over 0.3 × 10²¹ V/m² that passed our other checks, our DFT code's and VASP's sizes differed by over a quarter at 17 of 48 sites of Ni and 12 of 44 of Ir, against 4% of all others.", "We haven't compared a gradient at Th with measurement, so the known error doesn't cover it."], "caution": "Some of these results are doubtful; see the notes after them.", "structure": {"cell": {"a": 4.173, "c": 13.569}, "sites": [["Th", "3a", 0, 0, 0], ["Ni", "6c", 0, 0, 0.2055], ["Zn", "3b", 0, 0, 0.5]], "relaxed_in": "r²SCAN", "starting_structure": "a calculated one from the Open Quantum Materials Database"}, "values": {"sites": {"Th": {"Vzz_1e21_V_per_m2": -7.69, "asymmetry": 0.0, "isotope": "229Th", "quadrupole_coupling_size_MHz": 579, "highest_NQR_line_MHz": 174}, "Ni": {"Vzz_1e21_V_per_m2": 4.8, "asymmetry": 0.0, "isotope": "61Ni", "quadrupole_coupling_size_MHz": 18.8, "highest_NQR_line_MHz": 9.4}, "Zn": {"Vzz_1e21_V_per_m2": 9.13, "asymmetry": 0.0, "Vzz_axis": "along c", "isotope": "67Zn", "quadrupole_coupling_size_MHz": 26.9, "highest_NQR_line_MHz": 8.08}}}, "ground_state": {"method": "r²SCAN", "program": "our DFT code", "energy_above_hull_meV_per_atom": 0, "magnetic_order": "none"}, "notes_on_the_results": {"notes": ["At Th and Ni, a coarser mesh of k-points may change the gradient by up to a quarter, or by 0.04 × 10²¹ V/m² where it is small."]}, "run_times": {"this_property": ["Our DFT code, r²SCAN single point with electric field gradients (4 atoms, 15,680 k-points): 32 s on 16 vCPUs (Intel Xeon).", "Our DFT code, r²SCAN single point with electric field gradients (4 atoms, 6,400 k-points): 75 s on 4 vCPUs (Intel Xeon).", "Together these used 14 vCPU-minutes."]}}